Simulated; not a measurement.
{"film": "amorphous InGaZnO₄ (cooled at 3 K/ps)", "defect": "one H in an oxygen vacancy", "series": "Single H atoms in oxygen vacancies in amorphous InGaZnO₄ (cooled at 3 K/ps), from site to site", "method": "Plane-wave PAW DFT in our DFT code, at the one k-point (¼, ¼, ¼) and at the film's own fixed lattice. r²SCAN found the structures, with the middle of a smooth cutoff at 330 eV in the searches and then at 540 eV. HSE06, DD-PBE0 and HISS are single points at those structures, at 510 eV. DD-PBE0 has 1/ε∞ = 0.275 of exact exchange, by the film's calculated ε∞, and HISS is a double range-separated hybrid. An even number of electrons was relaxed without spin, and then tested for a lower magnetic state in r²SCAN, but in the hybrids only at saddles with a narrow gap. \"HSE06, relaxed\" is no single point, but has each structure converged again in HSE06. At each charge DFT relaxed starting structures about the site, and for a full shell that stayed there a learned potential proposed more. The lowest form at the site was taken, which needn't be the lowest in the cell. Where hops were searched, it then settled, step by step, into any lower minimum that it reaches with its electrons kept, either over less than 0.2 eV or, if that minimum is no hop away, by a way no higher than its lowest hop. Values are for the settled form unless they say otherwise. Only forms with the H on metal were searched, and a hydroxyl beside trapped electrons may lie lower. Further electrons count as the defect's if a metal within 4.2 Å of the H has a good share of them, so their trap may be a new bond beside it. Some starts at −1 moved metals or an O by 1 to 3 Å to make room for one, and how fast such a form arises is unknown. The learned potential followed up only the first round of those starts, and only where that gave a new or lower form. A formation energy has the Fermi level at the conduction edge, counts O from ½O₂ and H from ½H₂ at rest, and has Kumagai and Oba's correction for a charge's images. A level (q/q′) is the Fermi level at which those charges tie. Levels are counted from the same method's conduction edge in the perfect cell, with its atoms at rest, so a negative one is in the gap and a positive one in the band. That edge is at Γ, from a 2×2×2 mesh. Electrons that spread over more than a quarter of the atoms are the band's, and give no value. Atoms' shares and charges, lengths and harmonic wavenumbers are r²SCAN's. A free energy adds the ideal gas and three modes for each atom that comes or goes, and no other change in the film's vibrations or edges. To see whether the glass itself had relaxed, each full shell's form was undone, with any missing O put back in the best of up to 25 holes. A form one hop away wasn't, and may include such a gain. It's the end of one of the lowest few hops, and others may end lower. In, Ga and Zn count as bonded to O within 2.65, 2.35 and 2.5 Å, and to H within 2.45, 2.2 and 2.25. A bond to O is broken or made if it passes that by 0.15 Å on both sides. Coordinates are in Å from the O, the vacant site, the H or the middle of two H.", "film's_making": "The film is modelled by 8 cubic, periodic and stoichiometric cells of 168 atoms, with no surface and no hydrogen of their own. A learned potential cooled each from a melt, at 3 K/ps from 1,900 to 700 K, at no pressure. r²SCAN relaxed the cells to zero pressure, though a cube keeps a shear stress of about 1 GPa, and aged them: it put a vacancy (neutral, and +2) or a proton at each O, or a hydride beside each metal atom, relaxed, undid that and relaxed again, and kept any form that was over 0.04 eV lower with no O–O or metal–metal bond. A wider search can still find lower ones. A sputtered or ALD film isn't made so, and its structure may differ.", "known_errors": "At 34 sites r²SCAN's search was repeated with twice the effort and another seed. Of their 60 forms, 49 kept their energy within 0.05 eV. Seven came out lower, by up to 0.4 eV (about 30% of r²SCAN's gap), and four higher, by up to 0.75. Forms in five compositions were relaxed again in cells eight times as large, in r²SCAN at the lower cutoff and with no new search. Some bare vacancies then gave their electrons to the band, and fell by 0.4 to 1.5 eV (30% of r²SCAN's gap or more), so the small cell can hold forms that a film wouldn't. They were all three neutral ones whose filled level lay within 0.3 eV of the conduction edge, three of 13 from there to 0.7, and seven of nine at +1 within 0.6, but none of 13 deeper forms. With electrons kept at the defect, 39 levels moved by 0.05 eV (root mean square; 4% of that gap), and 81 formation energies by 0.06, but 20 others, in which more than five atoms move over 0.5 Å, by 0.18 (15%). At the same structures, 16 r²SCAN levels differed in VASP by 0.04 eV, and 40 formation energies by 0.07 (root mean squares; 3 and 5% of the gap). From each method's conduction edge, 29 levels lay on average 0.57 eV higher in r²SCAN than in the RPA with G₀W₀'s edge, and 0.40 higher in HSE06 (19 and 14% of G₀W₀'s gap). DD-PBE0's and HISS's differed from the RPA's by 2 and 5% of it (root mean squares), though their gaps are 17% wider. Those tests were made before starts that rearrange the film were added at −1. With about twice the starts, that form's energy then stayed within 0.05 eV at 11 of 16 sites, fell at two, by up to 0.7 eV (about half of r²SCAN's gap), and rose at three, by up to 0.5. In cells eight times as large, 20 forms with two electrons trapped beside one H were relaxed again too. Five of the nine whose filled level lay over r²SCAN's conduction edge or within 0.3 eV of it gave them to the band, but none of 11 deeper ones. With their electrons kept, their levels moved by 0.05 eV (root mean square; 3% of r²SCAN's gap). ", "lab_check": "We found no measured thermodynamic level or formation energy of this defect in an amorphous film, so those and their trends with composition are unchecked. In crystalline ZnO, r²SCAN makes H on an O site a shallow donor, as is observed. Five of hydrogen's harmonic wavenumbers in crystalline ZnO and In₂O₃ were 5.3% from measured ones in r²SCAN (root mean square, with the stretches' anharmonicity taken out), which just misses our bar of 5%. This defect's two were 8% low and 5% high. HSE06's gap of amorphous InGaZnO₄ is 21% under measured ones, and DD-PBE0's and HISS's are 8 to 9% over.", "cell": {"atoms": "In24 Ga24 Zn24 O96", "side_Å": 12.86, "film's_density_g/cm³": 5.88}, "site": "cell 1, site 100 (Ga3), an O that was chosen at random, apart from its cell's others", "that_O_in_the_perfect_film": {"its_metals_(and_how_many_O_each_has)": "Ga at 1.89 Å (5 O), Ga at 1.89 Å (4 O), Ga at 1.92 Å (5 O)", "Bader_charge_e": -1.34, "electron's_potential_energy_over_the_mean_at_O_eV": -0.28, "atoms_within_3.5_Å_xyz": "O 0.00 0.00 0.00; Ga 0.91 -0.02 -1.66; Ga 0.94 -1.48 0.71; Ga -1.25 1.41 0.40; O 1.82 -1.76 -0.91; O 0.07 1.65 -2.16; O 2.10 -0.47 1.67; O -2.56 0.73 -0.94; O 0.31 2.37 1.64; Ga 1.57 1.18 2.23; O -0.25 -0.97 -2.82; O -0.17 -2.89 0.89; O -2.09 1.30 2.02; O -1.21 3.25 -0.34"}, "cell's_gap_eV": {"r²SCAN": 1.43, "HSE06": 2.54, "DD-PBE0": 3.48, "HISS": 3.46, "HSE06, relaxed": 2.58}, "calculated_static_permittivity_in_the_correction": 12.8, "charges": [{"charge": "+1", "starting_structures": "28", "hydrogen_is": "H on metal", "hydrogen": [{"nearest_O_Å": 2.524, "its_metals": "In at 1.85 Å (4 O)", "Bader_charge_e": -0.45}], "from_the_chosen_site_Å": 1.85, "film's_change": {"furthest_move": "O by 1.25 Å", "move_over_0.5_Å": "4 O and 3 Ga", "bonds_broken": "1 In–O, 1 Ga–O and 1 Zn–O", "bonds_made": "4 Ga–O and 2 Zn–O"}, "atoms_within_3.5_Å_xyz": "H 0.00 0.00 0.00; In -0.29 -1.08 -1.47; Ga 1.78 1.22 -0.76; O 0.71 0.70 -2.32; Zn -0.97 -0.80 2.21; O 0.87 -1.51 1.93; O 2.60 -0.55 -0.29; Ga 2.27 -0.42 1.55; O 2.09 1.40 1.28; O -2.36 -0.72 -1.49; Zn -2.86 0.74 -0.21; O -2.56 0.09 1.60; O -1.81 2.39 -0.42; O 0.79 2.87 -0.76; O 0.11 -3.04 -0.80; In -0.78 2.31 -2.37; Ga -0.44 3.30 0.74", "H's_wavenumbers_cm⁻¹": [1367, 729, 635], "formation_energy_eV": {"r²SCAN": 2.81, "HSE06": 2.84, "DD-PBE0": 3.26, "HISS": 3.51, "HSE06, relaxed": 2.85}, "of_which_the_images'_correction_in_r²SCAN_eV": 0.06, "to_add_for_a_free_energy_eV": {"note": "Those two gases can't be in equilibrium together. In H₂, water sets a far lower potential for O, which wasn't calculated."}}, {"charge": "0", "starting_structures": "10, of which 7 gave electrons to the conduction band", "hydrogen_is": "H on metal", "hydrogen": [{"nearest_O_Å": 2.579, "its_metals": "Ga at 1.68 Å (4 O), Ga at 1.93 Å (3 O)", "Bader_charge_e": -0.42}], "trapped_electrons": {"of_the_highest_filled_level": "Ga with 3 O has 18% (and gains 0.53 e), Ga with 3 O has 14% (and gains 0.31 e)", "closest_of_those_metals": "Ga–Ga at 2.59 Å, against 2.78 in the perfect film"}, "from_the_chosen_site_Å": 0.61, "film's_change": {"furthest_move": "O by 1.45 Å", "move_over_0.5_Å": "3 O and 1 Zn", "bonds_broken": "1 In–O and 2 Ga–O", "bonds_made": "3 In–O"}, "trapped_electrons'_Kohn–Sham_level_eV": {"r²SCAN": -0.64, "HSE06": -1.35, "DD-PBE0": -2.23, "HISS": -2.07, "HSE06, relaxed": -1.33}, "formation_energy_eV": {"r²SCAN": 5.01, "HSE06": 4.99, "DD-PBE0": 5.03, "HISS": 5.31, "HSE06, relaxed": 4.99}}, {"charge": "−1", "starting_structures": "67, of which 36 gave electrons to the conduction band, 2 trapped their charge elsewhere in the film and 2 went to another place or bonding", "hydrogen_is": "H on metal", "hydrogen": [{"nearest_O_Å": 2.657, "its_metals": "Ga at 1.56 Å (3 O)", "Bader_charge_e": -0.45}], "trapped_electrons": {"of_the_highest_filled_level": "Ga with 3 O has 17% (and gains 0.75 e), Ga with 3 O has 13% (and gains 0.50 e)", "closest_of_those_metals": "Ga–Ga at 2.35 Å, against 2.78 in the perfect film"}, "from_the_chosen_site_Å": 0.75, "film's_change": {"furthest_move": "O by 1.44 Å", "move_over_0.5_Å": "3 O, 1 In and 2 Ga", "bonds_broken": "1 In–O and 2 Ga–O", "bonds_made": "2 In–O"}, "atoms_within_3.5_Å_xyz": "H 0.00 0.00 0.00; Ga -1.12 1.08 0.04; Ga 1.49 -1.67 -0.26; Ga 1.40 -0.26 -2.14; O 2.16 -0.89 1.27; O -2.25 0.33 -1.41; O 0.71 2.16 1.44; Ga 1.84 0.80 1.84; O -0.08 -2.79 -0.27; O -1.92 1.21 1.68; O 0.51 1.31 -2.58; O -0.90 2.83 -0.77; Zn -1.38 -2.68 1.19", "H's_wavenumbers_cm⁻¹": [1931, 737, 567], "trapped_electrons'_Kohn–Sham_level_eV": {"r²SCAN": -0.82, "HSE06": -1.58, "DD-PBE0": -2.46, "HISS": -2.28, "HSE06, relaxed": -1.58}, "formation_energy_eV": {"r²SCAN": 4.6, "HSE06": 4.22, "DD-PBE0": 3.82, "HISS": 3.98, "HSE06, relaxed": 4.17}, "of_which_the_images'_correction_in_r²SCAN_eV": 0.11, "to_add_for_a_free_energy_eV": {"note": "Those two gases can't be in equilibrium together. In H₂, water sets a far lower potential for O, which wasn't calculated."}}], "level_(+1/−1)_from_the_conduction_edge_eV": {"r²SCAN": 0.89, "HSE06": 0.69, "DD-PBE0": 0.28, "HISS": 0.23, "HSE06, relaxed": 0.66}, "stable_charge_at_the_conduction_edge,_before_any_hop": {"r²SCAN": "+1", "HSE06": "+1", "DD-PBE0": "+1", "HISS": "+1", "HSE06, relaxed": "+1"}, "those_methods_agree_on_it": true, "formation_energy_of_this_site's_vacancy_with_no_H,_before_any_settling_elsewhere,_by_charge_eV": {"+2": {"r²SCAN": 1.87, "HSE06": 2.05, "DD-PBE0": 2.88, "HISS": 3.05, "HSE06, relaxed": 2.15}, "0": {"r²SCAN": 3.78, "HSE06": 3.64, "DD-PBE0": 3.68, "HISS": 3.95, "HSE06, relaxed": 3.64}}, "energy_of_filling_it_from_H₂,_for_each_H,_with_electrons_at_the_conduction_edge_eV": {"from charge 0 to +1": {"r²SCAN": -0.97, "HSE06": -0.81, "DD-PBE0": -0.42, "HISS": -0.44, "HSE06, relaxed": -0.79}, "from charge +2 to +1": {"r²SCAN": 0.94, "HSE06": 0.78, "DD-PBE0": 0.37, "HISS": 0.46, "HSE06, relaxed": 0.71}}, "notes": ["At charge +1, the film doesn't go back once the defect is undone, but in r²SCAN stays 0.35 eV over where it began.", "At charge 0, the program warns of unconfirmed_state in DD-PBE0."], "note_on_the_runs": "A run of rough relaxations has up to four, with the time of all and the steps of the longest.", "run_times": ["rough r²SCAN relaxations of a search, in our DFT code, 27 runs (168 atoms): 59 to 594 s each on 8 vCPUs (AMD EPYC).", "relaxations with a learned potential, and not DFT, 2 runs (168 atoms): 7 to 9 s each on one shared H100.", "rough r²SCAN relaxations of a search, in our DFT code, 33 runs (168 atoms): 139 to 2,755 s each on 4 vCPUs (AMD EPYC, Intel Xeon).", "r²SCAN relaxation and single point, in our DFT code, 5 runs (168 atoms): 161 to 602 s each on 8 vCPUs (AMD EPYC, Intel Xeon).", "single points in HSE06, DD-PBE0, HISS, with the search for lower states, in our DFT code, 2 runs (168 atoms): 38 to 66 s each on one H200.", "HSE06 relaxation and single point, in our DFT code, 2 runs (168 atoms): 20 to 23 s each on one H200.", "r²SCAN force constants by finite differences, in our DFT code, 3 runs (168 atoms): 165 to 276 s each on 8 vCPUs (AMD EPYC).", "single points in HSE06, DD-PBE0, HISS, with the search for lower states, in our DFT code, 2 runs (168 atoms): 45 to 173 s each on one H100.", "HSE06 relaxation and single point, in our DFT code, 2 runs (168 atoms): 24 to 63 s each on one H100.", "the molecule O₂ in each method, in our DFT code (2 atoms): 256 s on 8 vCPUs (AMD EPYC).", "the molecule H₂ in each method, in our DFT code (2 atoms): 149 s on 8 vCPUs (AMD EPYC).", "single points in r²SCAN, HSE06, DD-PBE0, HISS, with the search for lower states, in our DFT code (168 atoms): 127 s on one H200.", "single points in HSE06, with the search for lower states, in our DFT code (168 atoms): 34 s on one H200."]}